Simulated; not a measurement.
{"formula": "ScMg4Zr2", "space_group": "I4/mmm", "property": "electric field gradients and quadrupole couplings", "method": {"name": "r²SCAN", "program": "dft", "known_error": "In our tests on 74 crystals, none a known magnet or with a U, 83 quadrupole couplings lay typically 10% from the measured ones, but small ones can be far off, and in four salts with nearly degenerate d orbitals Fe's Mössbauer splittings were mostly 1.6 to 3 times too large."}, "notes": ["The gradients are for atoms at rest. Vzz is the tensor's principal value of largest size. A coupling is the size of eQVzz/h, for the isotope's tabulated quadrupole moment Q (Stone, IAEA, INDC(NDS)-0833, 2021). A site's number counts its element's sites in the structure's order.", "The gradients are those of the magnetic state, whose order, uneven filling of the orbitals or slight distortion can give a site a gradient or an asymmetry that the structure's symmetry forbids. Where it makes a site's atoms differ, the largest is given. An NQR line leaves out the hyperfine field of that order, which would split it.", "The remaining notes are on the crystal's structure and ground state.", "r²SCAN can give a metal moments that are too large, or that the real one lacks, and can choose the wrong order."], "caution": "Some of these results are doubtful; see the notes after them.", "values": {"sites": {"Sc": {"Vzz_1e21_V_per_m2": 0.92, "asymmetry": 0.01, "Vzz_axis": "along c", "isotope": "45Sc", "quadrupole_coupling_size_MHz": 4.9, "highest_NQR_line_MHz": 1.05}, "Mg1": {"Vzz_1e21_V_per_m2": -0.22, "asymmetry": 0.06, "isotope": "25Mg", "quadrupole_coupling_size_MHz": 1.05, "highest_NQR_line_MHz": 0.314}, "Mg2": {"Vzz_1e21_V_per_m2": -0.14, "asymmetry": 0.07, "isotope": "25Mg", "quadrupole_coupling_size_MHz": 0.65, "highest_NQR_line_MHz": 0.195}, "Zr": {"Vzz_1e21_V_per_m2": 0.77, "asymmetry": 0.03, "isotope": "91Zr", "quadrupole_coupling_size_MHz": 3.29, "highest_NQR_line_MHz": 0.986}}}, "structure": {"cell": {"a": 3.185, "c": 31.51}, "sites": [["Sc", "2a", 0, 0, 0], ["Mg", "4e", 0, 0, 0.1404], ["Mg", "4e", 0, 0, 0.4285], ["Zr", "4e", 0, 0, 0.2853]], "relaxed_in": "r²SCAN", "starting_structure": "a calculated one from the Alexandria database"}, "ground_state": {"method": "r²SCAN", "program": "dft", "energy_above_hull_meV_per_atom": 15, "magnetic_order": "ferromagnetic", "kind_of_order_is_decided_in_this_method": false}, "notes_on_the_results": {"notes": ["At Sc, a coarser mesh of k-points changes the gradient by 6%.", "At Mg1, Mg2 and Zr, a coarser mesh of k-points may change the gradient by up to a quarter, or by 0.04 × 10²¹ V/m² where it is small.", "The remaining notes are on the crystal's structure and ground state.", "The crystal's relaxation began in space group C2/m with 7 atoms in the primitive cell, and ended within 0.03 Å of the higher symmetry of space group I4/mmm."]}, "run_times": {"this_property": ["r²SCAN single point with electric field gradients, 2 runs (14 atoms, spin-polarised): 74 s (312 k-points) and 2.4 min (640 k-points) on 16 vCPUs."]}}